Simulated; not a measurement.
{"formula": "YMgCrS4", "space_group": "Imma", "property": "altermagnetism and spin splitting", "method": {"name": "r²SCAN", "program": "dft", "known_error": "Its classing of a given order agreed with a second analysis for all 137 antiferromagnets in our tests, so it is as sure as the calculated order and structure."}, "notes": ["The remaining notes are on the crystal's structure and ground state.", "r²SCAN can choose the wrong magnetic order, or give one to a crystal that really has none."], "caution": "The crystal's structure or ground state is in some doubt; see the notes after the results.", "values": {"is_altermagnet": false, "largest_spin_moment_within_a_sphere_μB": 2.81, "best_other_order_less_best_altermagnet_meV_per_magnetic_atom": -24}, "structure": {"cell": {"a": 7.458, "b": 7.632, "c": 10.681}, "sites": [["Y", "4a", 0, 0, 0], ["Mg", "4e", 0, 0.25, 0.623], ["Cr", "4c", 0.25, 0.25, 0.25], ["S", "8h", 0, 0.0321, 0.2538], ["S", "8i", 0.2499, 0.25, 0.0209]], "relaxed_in": "r²SCAN", "starting_structure": "a calculated one from the Materials Project"}, "ground_state": {"method": "r²SCAN", "program": "dft", "energy_above_hull_meV_per_atom": 74, "magnetic_order": "antiferromagnetic"}, "notes_on_the_results": {"notes": ["In the calculated order, spins are parallel out to 3.73 Å, and opposed in all of the Cr–Cr pairs at 6.56 Å and in none at 7.46 Å. The real crystal's pattern can be another.", "It isn't an altermagnet, since a translation takes one spin's atoms to the other's, which makes the two spins' bands the same at every k-point. Of the orders that were searched, the best altermagnet lies 24 meV per Cr higher. That compares the best order of each sort on the structure and k-points of the search's rougher runs, and so leaves out what each gains by relaxing.", "The remaining notes are on the crystal's structure and ground state.", "Without a U, the gap in r²SCAN of a compound with moments on an open d shell can be several times too narrow."]}}